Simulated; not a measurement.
{"formula": "Sc2NiS", "space_group": "Cmcm", "property": "Bader charges", "method": {"name": "r²SCAN, with Bader's analysis of the density", "program": "our DFT code", "known_error": "In our tests on over 100 crystals, our DFT code's and VASP's mean charges of an element differed by 0.01 e in the median, and by about 0.3 e at most, in perchlorates, where our DFT code's match a calculation with all the electrons."}, "notes": ["Sites are numbered by element in the order of the structure's list, and are given only where an element's atoms differ by 0.05 e or more.", "A Bader charge is not an oxidation state: in a salt it's usually smaller, and in an alloy it also counts how the atoms share the space.", "Our own script averages the atoms' charges, and gives any maximum of the density on a bond between two like atoms of a non-metal or metalloid to those atoms.", "Electrons between the atoms, as in an electride, count as an atom's unless the density has a maximum there."], "structure": {"cell": {"a": 3.577, "b": 20.575, "c": 3.734}, "sites": [["Sc", "4c", 0, 0.0662, 0.25], ["Sc", "4c", 0, 0.3191, 0.25], ["Ni", "4c", 0, 0.4619, 0.25], ["S", "4c", 0, 0.192, 0.25]], "relaxed_in": "r²SCAN", "starting_structure": "a calculated one from the Alexandria database"}, "values": {"mean_charges_e": {"Sc": 1.56, "Ni": -1.54, "S": -1.59}, "charges_of_unlike_sites_e": {"Sc1": 1.51, "Sc2": 1.61}, "mean_basin_volumes_Å3": {"Sc": 11.2, "Ni": 22.0, "S": 24.2}}, "ground_state": {"method": "r²SCAN", "program": "our DFT code", "energy_above_hull_meV_per_atom": 24, "magnetic_order": "none"}, "run_times": {"this_property": ["Our DFT code, r²SCAN single point with Bader charges (8 atoms, 630 k-points): 39 s on 4 vCPUs (AMD EPYC)."]}}